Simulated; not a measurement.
{"material": "amorphous SiO₂/largely crystalline HfO₂ with an oxide layer of 50% Ce and 50% Te", "family": "dipole layers between amorphous silica and largely crystalline hafnia", "design": {"dopant": "Ce", "codopant": "Te", "share": 50}, "added_cations_1e14_per_cm2": {"Ce": 3.63, "Te": 3.63}, "method": "Learned potentials made this structure. NEP89 quenched the two films, and PET-MAD relaxed them, and then, with every mass set to 25 u, melted the middle of the stack at 5000 K, held it at 3200 K for 4.5 ps, cooled it to 1400 K in 9 ps and then to 100 K, and relaxed it. r²SCAN at 500 eV (PAW, Γ point, dipole correction) then relaxed it for up to 12 steps, towards 0.12 eV/Å. Atoms tagged 0 stayed where the potentials put them, and those tagged 2 moved as one body. The undoped stacks' and crystalline oxides' values were calculated beforehand in the DFT code, with the same PAW files. A threshold shift is the vacuum step of a blank, which is the same stack with a layer of HfO₂, less this stack's.", "check_against_measurements": "This method missed its check: for six elements, differences between mean shifts were 0.32 V off, where 0.25 was allowed and predicting no change gives 0.44. That supports a large change's direction, and not its size. The other quantities are unchecked. No measured shift was compared for Ce. No measured shift was compared for Te.", "limits": "There is no silicon channel, gate metal or fixed charge, and the layer was put at the interface by hand. The potentials have no explicit long-range electrostatics. PET-MAD's energies favour large dipoles more than r²SCAN's do, so it probably exaggerates differences between layers. The slab's free faces can set its gap. The melt's height is fixed by an assumed volume for each oxide, which the added thickness mostly repeats.", "note": "This is one small glass. Its step scatters from glass to glass by 0.6 to 1.2 V, depending on the layer, so only the mean of many is a prediction. A state's shares are as the DFT code divides it among the atoms, and another division would give other shares.", "zero_of_the_shifts": "The blank only adds HfO₂ to HfO₂, which should shift nothing, yet its vacuum step lies 0.26 ± 0.05 V from that of the stack with no layer, for an unknown cause. So the zero of these shifts is unsure by about that much, and those from the blank were mostly more negative than the measured ones.", "threshold_shift_of_all_cells_V": {"mean": -0.607, "standard_error": 0.07, "cells": 121, "mean_from_the_stack_with_no_layer": -0.352}, "r2SCAN": {"vacuum_step_hafnia_less_silica_eV": -0.92, "slab_gap_eV": 1.889, "highest_filled_state_shares": {"O": 0.95, "Si": 0.0, "Hf": 0.04, "Ce": 0.0, "Te": 0.0}, "lowest_empty_state_shares": {"O": 0.04, "Si": 0.0, "Hf": 0.0, "Ce": 0.96, "Te": 0.0}, "threshold_shift_V": -0.665, "largest_force_left_eV_per_angstrom": 0.175, "dopants": {"Ce": {"effective_coordination_number": 5.68, "oxygen_bond_angstrom": 2.263, "share_of_its_oxygens_on_Si": 0.19, "share_of_its_oxygens_on_Hf": 0.57}, "Te": {"effective_coordination_number": 3.24, "oxygen_bond_angstrom": 1.91, "share_of_its_oxygens_on_Si": 0.0, "share_of_its_oxygens_on_Hf": 0.45}}, "Si_O_Si_bridges": 46, "oxygens_on_one_Si": 4, "O_O_bonds": 0}, "structure_from_the_learned_potentials": {"cell_angstrom": [10.5, 10.5, 30.0], "elements": "O O Si O O O O Si O O O Si O O O Si O Si Si O O O O O O O Si O Si Si O O O Si O O Si O Si O Si O O O O Si O O Si O Si O O O O Si O O Si O O Si Si O O Si Si O Si Si O O O Hf O Hf O Hf Hf Hf Hf Hf O O O O O Hf O O O O O O O Hf O Hf O Hf O Hf O O Hf O Hf O Hf O O O Hf O O O O Hf O O O O O Hf O Hf Hf O O O Hf O Hf O O O O Hf O Hf O O O O O Ce O O O Te O O O O Ce Te O Ce O O O O O Te Ce Te O O", "tags": "011101100111100111110100110110010101000001100110000011000111101100001101111222121222221211121211222122211122121111222122121211211211111122222121111111111111111111111111", "positions_angstrom": [[8.967, 6.445, 8.35], [7.037, 2.675, 14.946], [1.33, 3.257, 12.028], [5.04, 6.803, 9.881], [9.405, 0.626, 8.236], [8.891, 6.519, 12.537], [9.177, 4.865, 10.483], [9.169, 3.607, 6.481], [5.308, 5.463, 5.522], [2.74, 3.496, 12.789], [7.526, 8.985, 12.575], [7.641, 7.449, 12.021], [4.013, 8.149, 11.893], [7.286, 8.563, 8.114], [1.901, 3.538, 7.763], [0.663, 0.164, 12.113], [8.459, 10.475, 10.592], [2.024, 4.332, 9.148], [9.68, 10.293, 9.587], [2.87, 9.386, 9.827], [4.008, 9.13, 7.603], [3.597, 4.724, 9.287], [6.119, 5.39, 7.955], [0.86, 5.498, 9.023], [3.783, 0.422, 11.661], [10.128, 10.088, 13.174], [3.455, 10.267, 8.598], [3.936, 4.213, 17.277], [3.165, 9.445, 11.41], [6.698, 5.622, 6.403], [3.082, 10.198, 5.441], [0.444, 0.218, 10.49], [2.336, 0.606, 7.774], [7.513, 0.026, 11.876], [7.866, 4.524, 6.056], [0.94, 1.741, 12.467], [9.377, 0.523, 6.609], [7.292, 7.122, 6.047], [1.704, 3.716, 6.16], [3.676, 7.601, 5.307], [1.979, 0.696, 6.179], [1.845, 9.536, 12.32], [6.213, 6.746, 12.306], [3.804, 6.419, 7.487], [4.608, 0.813, 9.121], [4.225, 3.864, 12.23], [6.196, 0.605, 11.18], [8.884, 2.026, 6.157], [8.414, 7.812, 9.024], [9.402, 3.874, 8.066], [4.685, 5.792, 8.678], [0.396, 0.261, 6.032], [1.587, 3.422, 10.428], [5.654, 4.754, 19.224], [2.661, 4.949, 5.597], [9.754, 5.168, 8.971], [0.123, 4.007, 5.799], [0.159, 4.312, 12.531], [6.821, 3.989, 14.046], [4.031, 5.433, 11.836], [7.745, 7.532, 10.43], [7.172, 8.71, 6.48], [9.18, 4.93, 12.113], [4.62, 2.817, 11.012], [8.358, 9.813, 6.111], [4.127, 9.036, 5.986], [3.829, 6.07, 5.904], [2.122, 2.226, 5.604], [4.815, 6.789, 11.488], [4.82, 1.238, 10.71], [5.762, 9.239, 5.814], [9.746, 8.727, 9.177], [9.159, 4.641, 19.059], [7.452, 3.381, 19.335], [7.403, 9.808, 21.001], [3.901, 9.547, 23.158], [0.4, 5.666, 24.638], [2.148, 1.71, 24.262], [2.49, 5.687, 17.217], [7.396, 4.303, 23.168], [5.629, 6.126, 20.648], [2.149, 6.963, 24.266], [9.139, 5.713, 22.686], [7.401, 8.111, 24.693], [9.137, 0.462, 22.675], [0.399, 8.108, 24.689], [3.817, 7.123, 20.688], [0.399, 4.3, 23.164], [5.904, 9.972, 18.923], [7.129, 0.018, 16.113], [7.363, 1.85, 20.751], [5.652, 8.432, 22.877], [1.788, 0.974, 16.27], [2.148, 5.712, 22.683], [0.401, 4.551, 21.0], [0.428, 8.644, 19.383], [7.396, 2.858, 24.691], [7.398, 9.549, 23.158], [9.145, 3.186, 22.874], [9.188, 5.922, 20.581], [9.148, 8.433, 22.874], [0.398, 9.548, 23.16], [7.393, 0.416, 24.632], [7.56, 7.144, 20.603], [7.404, 8.622, 19.178], [0.39, 9.808, 21.044], [9.144, 1.712, 24.26], [5.647, 3.186, 22.877], [2.2, 0.756, 20.548], [5.65, 5.715, 22.685], [3.922, 9.875, 20.898], [4.044, 6.894, 17.164], [0.359, 3.258, 19.3], [3.946, 1.886, 20.802], [3.9, 0.413, 24.631], [2.15, 3.183, 22.872], [0.399, 2.856, 24.684], [9.11, 0.715, 20.538], [5.646, 0.463, 22.673], [3.899, 8.107, 24.689], [5.582, 2.168, 18.904], [2.149, 8.433, 22.874], [5.689, 7.416, 19.068], [5.65, 6.962, 24.271], [6.65, 5.301, 15.0], [3.878, 3.375, 19.342], [5.647, 1.709, 24.261], [2.185, 2.22, 19.067], [3.835, 4.598, 21.02], [0.391, 0.415, 24.631], [5.646, 0.71, 20.531], [0.382, 1.807, 20.764], [2.132, 6.042, 20.602], [0.364, 7.15, 20.787], [4.13, 10.064, 16.926], [9.128, 2.136, 18.991], [7.396, 5.666, 24.648], [9.148, 6.963, 24.27], [3.896, 2.855, 24.691], [3.899, 4.299, 23.165], [2.146, 0.46, 22.678], [7.451, 4.615, 21.044], [3.899, 5.665, 24.64], [9.716, 1.534, 15.759], [1.976, 9.904, 19.006], [8.673, 10.314, 14.775], [1.962, 7.254, 18.753], [0.706, 3.564, 17.159], [9.462, 7.28, 18.586], [0.781, 2.504, 15.625], [7.007, 3.747, 17.359], [2.104, 4.737, 19.053], [5.402, 3.761, 13.282], [0.572, 6.404, 16.475], [6.016, 1.748, 16.556], [8.991, 6.733, 16.762], [1.948, 8.7, 15.753], [5.832, 5.576, 17.019], [9.45, 8.177, 15.614], [7.85, 0.925, 13.13], [9.19, 9.771, 19.051], [8.021, 4.13, 12.905], [4.273, 1.664, 15.298], [1.22, 7.269, 14.829], [3.898, 8.639, 18.781], [3.245, 0.042, 15.364], [7.32, 7.593, 17.242], [2.546, 5.928, 15.102]]}, "structure_after_r2SCAN": {"cell_angstrom": [10.5, 10.5, 30.0], "elements": "O O Si O O O O Si O O O Si O O O Si O Si Si O O O O O O O Si O Si Si O O O Si O O Si O Si O Si O O O O Si O O Si O Si O O O O Si O O Si O O Si Si O O Si Si O Si Si O O O Hf O Hf O Hf Hf Hf Hf Hf O O O O O Hf O O O O O O O Hf O Hf O Hf O Hf O O Hf O Hf O Hf O O O Hf O O O O Hf O O O O O Hf O Hf Hf O O O Hf O Hf O O O O Hf O Hf O O O O O Ce O O O Te O O O O Ce Te O Ce O O O O O Te Ce Te O O", "tags": "011101100111100111110100110110010101000001100110000011000111101100001101111222121222221211121211222122211122121111222122121211211211111122222121111111111111111111111111", "positions_angstrom": [[8.967, 6.445, 8.35], [7.3, 2.744, 15.015], [1.449, 3.311, 12.011], [5.02, 6.823, 9.874], [9.405, 0.626, 8.236], [8.954, 6.527, 12.508], [9.222, 4.84, 10.484], [9.169, 3.607, 6.481], [5.308, 5.463, 5.522], [2.878, 3.49, 12.764], [7.648, 8.958, 12.483], [7.686, 7.432, 11.987], [3.947, 8.119, 11.904], [7.286, 8.563, 8.114], [1.901, 3.538, 7.763], [0.672, 0.263, 12.103], [8.517, 10.711, 10.671], [2.038, 4.346, 9.136], [9.674, 10.363, 9.631], [2.868, 9.385, 9.828], [4.008, 9.13, 7.603], [3.615, 4.715, 9.279], [6.119, 5.39, 7.955], [0.86, 5.498, 9.023], [3.749, 0.428, 11.66], [10.054, 10.356, 13.152], [3.455, 10.267, 8.598], [4.189, 4.671, 17.313], [3.13, 9.445, 11.419], [6.698, 5.622, 6.403], [3.082, 10.198, 5.441], [0.486, 0.277, 10.472], [2.336, 0.606, 7.774], [7.521, -0.01, 11.912], [7.866, 4.524, 6.056], [1.043, 1.815, 12.457], [9.377, 0.523, 6.609], [7.292, 7.122, 6.047], [1.704, 3.716, 6.16], [3.676, 7.601, 5.307], [1.979, 0.696, 6.179], [1.797, 9.567, 12.324], [6.231, 6.799, 12.317], [3.804, 6.419, 7.487], [4.608, 0.813, 9.121], [4.385, 3.834, 12.234], [6.15, 0.344, 11.144], [8.884, 2.026, 6.157], [8.414, 7.812, 9.024], [9.402, 3.874, 8.066], [4.685, 5.792, 8.678], [0.396, 0.261, 6.032], [1.655, 3.426, 10.412], [5.962, 5.274, 19.198], [2.661, 4.949, 5.597], [9.754, 5.168, 8.971], [0.123, 4.007, 5.799], [0.307, 4.402, 12.504], [6.982, 4.014, 14.058], [4.152, 5.392, 11.826], [7.718, 7.427, 10.389], [7.172, 8.71, 6.48], [9.291, 4.951, 12.107], [4.776, 2.76, 11.038], [8.358, 9.813, 6.111], [4.127, 9.036, 5.986], [3.829, 6.07, 5.904], [2.122, 2.226, 5.604], [4.84, 6.804, 11.489], [4.858, 1.17, 10.718], [5.762, 9.239, 5.814], [9.69, 8.774, 9.286], [9.445, 5.149, 19.042], [7.752, 3.887, 19.32], [7.653, 10.331, 20.975], [4.185, 10.079, 23.152], [0.684, 6.198, 24.632], [2.432, 2.242, 24.256], [2.694, 6.155, 17.255], [7.681, 4.835, 23.162], [5.915, 6.649, 20.63], [2.434, 7.494, 24.26], [9.424, 6.245, 22.68], [7.686, 8.643, 24.687], [9.421, 0.994, 22.669], [0.683, 8.64, 24.683], [4.081, 7.648, 20.661], [0.683, 4.832, 23.158], [6.152, 10.533, 18.874], [7.619, 0.558, 16.458], [7.651, 2.372, 20.725], [5.936, 8.964, 22.871], [1.862, 1.294, 15.992], [2.432, 6.244, 22.677], [0.675, 5.071, 20.993], [0.688, 9.156, 19.361], [7.681, 3.39, 24.685], [7.683, 10.081, 23.152], [9.43, 3.718, 22.868], [9.453, 6.432, 20.572], [9.432, 8.964, 22.868], [0.682, 10.08, 23.154], [7.678, 0.948, 24.626], [7.858, 7.671, 20.562], [7.66, 9.157, 19.137], [0.682, 10.334, 21.027], [9.429, 2.244, 24.254], [5.932, 3.718, 22.871], [2.479, 1.25, 20.543], [5.935, 6.247, 22.679], [4.207, 10.39, 20.883], [4.301, 7.301, 17.203], [0.659, 3.771, 19.309], [4.206, 2.412, 20.844], [4.185, 0.945, 24.625], [2.435, 3.715, 22.866], [0.684, 3.388, 24.678], [9.399, 1.237, 20.532], [5.93, 0.995, 22.667], [4.184, 8.639, 24.683], [5.819, 2.672, 18.957], [2.434, 8.965, 22.868], [5.958, 7.974, 19.099], [5.935, 7.494, 24.265], [6.776, 5.365, 14.942], [4.152, 3.894, 19.387], [5.931, 2.241, 24.255], [2.479, 2.707, 19.062], [4.147, 5.142, 21.023], [0.675, 0.947, 24.625], [5.911, 1.217, 20.543], [0.671, 2.338, 20.763], [2.399, 6.576, 20.614], [0.615, 7.674, 20.768], [4.418, 10.494, 16.806], [9.439, 2.641, 18.971], [7.68, 6.198, 24.642], [9.432, 7.495, 24.264], [4.18, 3.387, 24.685], [4.183, 4.831, 23.159], [2.43, 0.992, 22.672], [7.732, 5.14, 21.027], [4.183, 6.197, 24.634], [10.175, 2.619, 15.307], [2.261, 10.392, 18.993], [8.945, 11.251, 14.86], [2.21, 7.743, 18.747], [1.19, 4.13, 17.135], [9.697, 7.843, 18.506], [1.412, 3.15, 15.548], [7.233, 4.092, 17.349], [2.396, 5.233, 19.106], [5.57, 3.734, 13.287], [0.866, 7.05, 16.47], [6.161, 2.011, 16.756], [9.223, 7.464, 16.647], [2.438, 9.095, 15.588], [6.05, 5.921, 16.936], [9.726, 9.012, 15.743], [7.614, 0.925, 13.191], [9.463, 10.299, 19.066], [8.171, 4.112, 12.906], [4.367, 2.198, 15.482], [1.557, 7.683, 14.779], [4.168, 9.112, 18.749], [3.498, 0.494, 15.264], [7.493, 8.071, 17.207], [2.792, 6.293, 15.098]]}, "run_times": ["melt and quench of 2 cells with the learned potential PET-MAD, 64 runs (168 atoms): 3,313 to 7,117 s each on 4 vCPUs (AMD EPYC).", "r²SCAN relaxation, 127 runs (168 atoms): 425 to 18,325 s each on 16 vCPUs (AMD EPYC, Intel Xeon).", "HSE06 single point, 4 runs (168 atoms): 764 to 3,109 s each on 16 vCPUs (AMD EPYC, Intel Xeon)."]}